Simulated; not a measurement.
{"conductor": "Ru (hcp)", "space_group": "P6_3/mmc (194)", "shape": "a free-standing (0001) film", "atoms_in_the_bare_cut's_repeat": "Ru14", "cover_on_the_upper_face": "N", "nominal_thickness_nm_at_r²SCAN's_lattice": 2.99, "series": ["The (0001) films of Ru (hcp), with N on the upper face", "Covers on the 2.99 nm (0001) film of Ru (hcp)"], "about": "The ballistic conductance counts the channels that are open along the current, with the atoms at rest. It's the most that this perfect periodic structure could pass, with ideal contacts, and isn't a resistivity: a real line conducts far less once it's longer than a mean free path, and roughness can scatter its surface's states most.", "method": "Plane-wave PAW DFT in VASP, in r²SCAN, PBEsol and RPBE, at 450 eV, with the datasets N and Ru_pv, about 13 Å of vacuum and no dipole correction. The structure is r²SCAN's, and in PBEsol and RPBE it's scaled evenly to that method's own bulk volume, without being relaxed again. The self-consistent run, which gives the work function, has a Gaussian smearing of 0.06 eV, and k-points that span 60 Å or more. In its fixed potential we took the bands and their slopes at 170 k-points in r²SCAN. Our own script then continued each level linearly across its cell of that mesh, found the chemical potential at 300 K, and averaged the number of open channels over the electrons' energies. The bulk's values are calculated likewise, along the same direction. The nominal thickness is that of a layer that holds the conductor's atoms at the bulk's mean volume for an atom. The adsorption energy is over the bare film and half of a molecule of N2, at 0 K and with no zero-point energy, so a negative one binds. 1 fΩ m² is 10⁻¹⁵ Ω m², and one quantum is 77.5 µS.", "structure_found_by": "It's a flat cut through the crystal. It keeps r²SCAN's bulk lattice along its plane, in the shortest repeat. PBEsol relaxed all its atoms, both as cut and from a shaken start with no symmetry. The shaken one ended no lower, to within 6 meV, so r²SCAN then relaxed the other. Longer repeats and other packings weren't searched, so it needn't be the lowest form, and a real film might reconstruct or break up. One N atom in each 2 of those repeats was then set on the upper face at 6 places in turn, and the whole film was shaken and relaxed in PBEsol. Those ended up to 0.43 eV apart, and r²SCAN relaxed the lowest, in any symmetry that it nearly had and that cost it no energy. Other coverages, other orders and starts beneath the face weren't tried. The cover has one atom in every 2 repeats of the bare film, or 7.9 per nm². It's perfectly ordered, so it changes the bands but scatters nothing. Its atoms lie 2.7 Å apart, in rows that are 4.7 Å apart and run at 60° to [11-20] and 30° to [1-100]. r²SCAN's relaxation has 0.1 eV of smearing, and k-points that span 40 Å or more. With those it also tried a start with parallel moments and one with mixed signs. No moment of 0.1 μB stayed that lowers the cell by 3 meV, so the final runs start with no spin.", "tests": "Our sums gave free electrons' exact conductance within 1% in one, two and three dimensions, but they can miscount at a node or a small gap, usually upwards, unless the mesh there is very fine. Several metals' bulk conductances are within about 1% of those that a second code, our DFT code, gave by another method, and CoSi's and CuAl2's within 3%. A finer mesh moved most tested bulks' by at most about 1%. In seven films, of Cu, Ru, Mo, NiAl, MoP, CoSi and NbAs, a cutoff of 600 eV, 5 Å more vacuum, denser k-points or a finer mesh for the bands moved r²SCAN's conductance by at most 1.1%, its excess energy by 0.4% and its work function by 0.03 eV (0.7%). ", "lab_check": "The conductance hasn't been checked against measurements. The work functions missed our check, on 24 clean faces of ten elements, in films of 1.5 nm or more, against Derry, Kern and Worth's recommended values (as arXiv:1902.07811 quotes them). On average r²SCAN's were 0.28 eV (5.9%) off, PBEsol's 0.20 eV (4.2%) and RPBE's 0.41 eV (8.7%), mostly too low, where our mark was 5%. Their changes between faces were 38 to 43% off, against a mark of 35%, though about 89% had the right sign.", "results": {"r²SCAN": {"ballistic_conductance_along": {"[11-20]": {"in_quanta_of_2e2_over_h_per_nm_of_width": 49.1, "per_area_of_the_cross_section_per_fOhm_m2": 1.27, "the_bulk's_per_fOhm_m2": 1.46, "over_the_bulk's": 0.873, "over_the_bare_film's": 0.847, "quanta_with_the_chemical_potential_shifted_by_eV": {"-0.2": 46.1, "-0.1": 48.1, "+0.1": 49.5, "+0.2": 51.3}, "conductivity_over_the_bulk's_if_all_states_had_one_lifetime": 0.655}, "[1-100]": {"in_quanta_of_2e2_over_h_per_nm_of_width": 51.0, "per_area_of_the_cross_section_per_fOhm_m2": 1.32, "the_bulk's_per_fOhm_m2": 1.41, "over_the_bulk's": 0.94, "over_the_bare_film's": 0.898, "quanta_with_the_chemical_potential_shifted_by_eV": {"-0.2": 49.5, "-0.1": 50.8, "+0.1": 51.4, "+0.2": 52.6}, "conductivity_over_the_bulk's_if_all_states_had_one_lifetime": 0.721}}, "density_of_states_at_the_chemical_potential_per_eV_and_atom_of_the_conductor": 0.878, "the_bulk's_density_of_states": 0.771, "mean_of_the_two_faces'_work_functions_eV": 5.41, "adsorption_energy_eV_per_atom": -0.66}, "PBEsol": {"lengths_scaled_by": 0.9942, "ballistic_conductance_along": {"[11-20]": {"in_quanta_of_2e2_over_h_per_nm_of_width": 49.1, "per_area_of_the_cross_section_per_fOhm_m2": 1.28, "the_bulk's_per_fOhm_m2": 1.47, "over_the_bulk's": 0.871, "over_the_bare_film's": 0.847, "quanta_with_the_chemical_potential_shifted_by_eV": {"-0.2": 46.6, "-0.1": 48.2, "+0.1": 49.6, "+0.2": 51.2}, "conductivity_over_the_bulk's_if_all_states_had_one_lifetime": 0.654}, "[1-100]": {"in_quanta_of_2e2_over_h_per_nm_of_width": 51.1, "per_area_of_the_cross_section_per_fOhm_m2": 1.33, "the_bulk's_per_fOhm_m2": 1.42, "over_the_bulk's": 0.942, "over_the_bare_film's": 0.902, "quanta_with_the_chemical_potential_shifted_by_eV": {"-0.2": 49.8, "-0.1": 51.0, "+0.1": 51.7, "+0.2": 52.8}, "conductivity_over_the_bulk's_if_all_states_had_one_lifetime": 0.72}}, "density_of_states_at_the_chemical_potential_per_eV_and_atom_of_the_conductor": 0.896, "the_bulk's_density_of_states": 0.777, "mean_of_the_two_faces'_work_functions_eV": 5.51, "adsorption_energy_eV_per_atom": -0.85}, "RPBE": {"lengths_scaled_by": 1.0099, "ballistic_conductance_along": {"[11-20]": {"in_quanta_of_2e2_over_h_per_nm_of_width": 48.8, "per_area_of_the_cross_section_per_fOhm_m2": 1.25, "the_bulk's_per_fOhm_m2": 1.43, "over_the_bulk's": 0.874, "over_the_bare_film's": 0.847, "quanta_with_the_chemical_potential_shifted_by_eV": {"-0.2": 45.7, "-0.1": 47.6, "+0.1": 49.4, "+0.2": 51.3}, "conductivity_over_the_bulk's_if_all_states_had_one_lifetime": 0.651}, "[1-100]": {"in_quanta_of_2e2_over_h_per_nm_of_width": 50.7, "per_area_of_the_cross_section_per_fOhm_m2": 1.3, "the_bulk's_per_fOhm_m2": 1.38, "over_the_bulk's": 0.942, "over_the_bare_film's": 0.9, "quanta_with_the_chemical_potential_shifted_by_eV": {"-0.2": 49.1, "-0.1": 50.3, "+0.1": 51.4, "+0.2": 52.7}, "conductivity_over_the_bulk's_if_all_states_had_one_lifetime": 0.717}}, "density_of_states_at_the_chemical_potential_per_eV_and_atom_of_the_conductor": 0.97, "the_bulk's_density_of_states": 0.845, "mean_of_the_two_faces'_work_functions_eV": 5.24, "adsorption_energy_eV_per_atom": -0.29}}, "agreement_on_the_conductance_per_area": {"[11-20]": {"range_across_methods_as_percent_of_their_mean": 2, "it_is": "below the bulk's in every method"}, "[1-100]": {"range_across_methods_as_percent_of_their_mean": 2, "it_is": "below the bulk's in every method"}}, "inside_the_film": {"about": "In r²SCAN. The shares of the conductance along [11-20] weigh each state by its projections on the atoms' spheres, which favour d orbitals.", "layers": 14, "spacings_of_the_top_layers_in_the_bulk_and_here_A": [[2.132, 2.13], [2.132, 2.16], [2.132, 2.128]], "the_cover": {"atoms_per_nm2": 7.9, "height_over_the_conductor's_highest_atom_A": 1.05, "bonds_within_1.25_times_its_shortest_A": {"Ru": [1.89, 1.94, 1.94]}, "percent_of_the_conductance": 0.6}, "percent_of_the_conductance_by_layer_from_the_top": [["Ru2", 6.8], ["Ru2", 6.8], ["Ru2", 6.5], ["Ru2", 6.6], ["Ru2", 6.7], ["Ru2", 7.2], ["Ru2", 7.3], ["Ru2", 7.2], ["Ru2", 6.9], ["Ru2", 7.3], ["Ru2", 7.0], ["Ru2", 6.8], ["Ru2", 6.7], ["Ru2", 9.5]], "surface_states": {"about": "States with over three quarters of their weight within 5 Å of the outermost atoms. We haven't tested which of them are topological.", "percent_of_the_conductance": 4, "percent_of_the_atoms_that_lie_there": 38}}, "structure_in_r²SCAN": {"repeat_A": [[4.063, 2.3457, 0.0], [-1.3543, 2.3458, 0.0]], "currents'_directions": {"[11-20]": [1.0, 0.0, 0.0], "[1-100]": [0.0, -1.0, 0.0]}, "atoms_A": [["Ru", 2.704, 1.577, 7.552], ["Ru", 1.351, 0.796, 9.602], ["Ru", 2.707, 1.579, 11.739], ["Ru", 1.355, 0.798, 13.887], ["Ru", 2.707, 1.578, 16.019], ["Ru", 1.351, 0.795, 18.15], ["Ru", 2.701, 1.575, 20.288], ["Ru", 1.346, 0.793, 22.419], ["Ru", 2.7, 1.575, 24.551], ["Ru", 1.348, 0.794, 26.69], ["Ru", 2.708, 1.579, 28.822], ["Ru", 1.35, 0.795, 30.926], ["Ru", 2.724, 1.588, 33.11], ["Ru", 1.298, 0.765, 35.214], ["Ru", 4.056, 3.922, 7.551], ["Ru", 2.706, 3.142, 9.601], ["Ru", 4.06, 3.924, 11.74], ["Ru", 2.71, 3.144, 13.888], ["Ru", 4.06, 3.924, 16.021], ["Ru", 2.706, 3.142, 18.153], ["Ru", 4.053, 3.919, 20.291], ["Ru", 2.702, 3.14, 22.429], ["Ru", 4.053, 3.919, 24.564], ["Ru", 2.704, 3.141, 26.7], ["Ru", 4.055, 3.921, 28.836], ["Ru", 2.715, 3.147, 30.988], ["Ru", 4.054, 3.92, 33.122], ["Ru", 2.724, 3.152, 35.28], ["N", 2.618, 1.528, 36.332]]}, "run_times": ["r²SCAN relaxation of a bulk crystal, in VASP, 2 runs (2 atoms): 24 to 67 s each on 16 vCPUs (AMD EPYC).", "r²SCAN bands of a bulk crystal, in VASP (2 atoms): 178 s on 16 vCPUs (AMD EPYC).", "PBEsol relaxation of a bulk crystal, in VASP, 2 runs (2 atoms): 9 to 29 s each on 16 vCPUs (AMD EPYC).", "PBEsol bands of a bulk crystal, in VASP (2 atoms): 74 s on 16 vCPUs (AMD EPYC).", "RPBE relaxation of a bulk crystal, in VASP, 2 runs (2 atoms): 18 to 44 s each on 16 vCPUs (AMD EPYC, Intel Xeon).", "RPBE bands of a bulk crystal, in VASP (2 atoms): 67 s on 16 vCPUs (AMD EPYC).", "PBEsol relaxation of a film, in VASP, 2 runs (14 atoms): 751 to 1,420 s each on 16 vCPUs (AMD EPYC).", "r²SCAN relaxation of a film, in VASP (14 atoms): 1,174 s on 16 vCPUs (AMD EPYC).", "r²SCAN single point of a film, in VASP, 3 runs (14 atoms): 983 to 2,124 s each on 16 vCPUs (AMD EPYC, Intel Xeon).", "r²SCAN bands of a film, in VASP, 2 runs (14 atoms): 1,431 to 3,417 s each on 16 vCPUs (AMD EPYC, Intel Xeon).", "r²SCAN single point of a bulk crystal, in VASP (2 atoms): 41 s on 16 vCPUs (AMD EPYC).", "single point or bands in VASP, with no result, 2 runs: 1,535 to 1,971 s each on 16 vCPUs (AMD EPYC).", "PBEsol bands of a film, in VASP (14 atoms): 793 s on 16 vCPUs (Intel Xeon).", "PBEsol single point of a bulk crystal, in VASP (2 atoms): 17 s on 16 vCPUs (AMD EPYC).", "RPBE bands of a film, in VASP (14 atoms): 729 s on 16 vCPUs (Intel Xeon).", "RPBE single point of a bulk crystal, in VASP (2 atoms): 25 s on 16 vCPUs (Intel Xeon).", "PBEsol relaxation of a film, in VASP, 7 runs (29 atoms): 361 to 8,513 s each on 32 vCPUs (AMD EPYC, Intel Xeon).", "PBEsol relaxation of a film, in VASP, which ended unfinished, 2 runs (29 atoms): 7,556 to 8,552 s each on 32 vCPUs (AMD EPYC).", "r²SCAN relaxation of a film, in VASP (29 atoms): 4,043 s on 32 vCPUs (AMD EPYC).", "r²SCAN single point of a film, in VASP, 2 runs (29 atoms): 4,748 to 5,815 s each on 32 vCPUs (AMD EPYC, Intel Xeon).", "r²SCAN bands of a film, in VASP (29 atoms): 6,709 s on 32 vCPUs (AMD EPYC).", "r²SCAN relaxation of a molecule, in VASP, 2 runs (2 atoms): 21 to 35 s each on 16 vCPUs (AMD EPYC).", "r²SCAN single point of a molecule, in VASP (2 atoms): 20 s on 16 vCPUs (AMD EPYC).", "PBEsol bands of a film, in VASP (29 atoms): 3,480 s on 32 vCPUs (Intel Xeon).", "PBEsol single point of a film, in VASP (14 atoms): 837 s on 16 vCPUs (Intel Xeon).", "PBEsol relaxation of a molecule, in VASP, 2 runs (2 atoms): 8 to 25 s each on 16 vCPUs (AMD EPYC, Intel Xeon).", "PBEsol single point of a molecule, in VASP (2 atoms): 11 s on 16 vCPUs (AMD EPYC).", "RPBE bands of a film, in VASP (29 atoms): 4,019 s on 32 vCPUs (Intel Xeon).", "RPBE single point of a film, in VASP (14 atoms): 681 s on 16 vCPUs (AMD EPYC).", "RPBE relaxation of a molecule, in VASP, 2 runs (2 atoms): 7 to 18 s each on 16 vCPUs (AMD EPYC, Intel Xeon).", "RPBE single point of a molecule, in VASP (2 atoms): 19 s on 16 vCPUs (AMD EPYC)."]}